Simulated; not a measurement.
{"formula": "Rb3SiF7", "space_group": "P4/mbm", "property": "Seebeck coefficient against doping and temperature", "of": {"carriers": "electrons"}, "method": {"name": "Boltzmann equation at a constant relaxation time, on r²SCAN's bands with spin–orbit coupling", "program": "The DFT code and BoltzTraP2 26.3.1", "known_error": "In our only tests with gaps over 1 eV in r²SCAN, on three oxides and TiCoSb, whose gaps reach 2.2 eV, it fell short of all 14 measured coefficients, typically by a third."}, "notes": ["BoltzTraP2 interpolated the bands from 67 k-points that symmetry leaves distinct, and misses further points near the edges by about 1 meV.", "Each mass is that of one parabolic band with as many electrons and the same conductivity or Seebeck coefficient.", "The values without an axis are for grains of all orientations side by side.", "While one sign of carrier conducts, the coefficient depends on how the relaxation time changes with energy, and not on its length. The second set of values has scattering in proportion to the density of states, which in doped crystals missed measurements by more, nearly always falling short, and sometimes had the wrong sign.", "The highest power factor is sought among the dopings of 10¹⁷ to 10²¹ per cm³ that give the coefficient the carriers' own sign, and leave the Fermi level within 0.5 eV of the gap.", "Doping only moves the Fermi level in the static crystal's bands, which is crude at 10²¹ per cm³. Phonon drag and polarons are left out, and whether the crystal can be so doped or so heated isn't calculated.", "The remaining notes are on the crystal's structure and ground state.", "The gap of a halide in r²SCAN is typically 25 to 35% too narrow, by our tests."], "caution": "Some of these results are doubtful; see the notes after them.", "values": {"net_doping_per_cm3": [1e+18, 1e+19, 1e+20, 1e+21], "seebeck_coefficient_microvolt_per_K": {"300 K": [-404, -212, -67, null], "600 K": [-493, -297, -123, null], "900 K": [-546, -349, -166, null]}, "seebeck_coefficient_with_scattering_by_density_of_states_microvolt_per_K": {"300 K": [-356, -171, -43, null], "600 K": [-445, -252, -88, null], "900 K": [-498, -302, -125, null]}, "seebeck_coefficient_by_axis_microvolt_per_K": {"a": {"300 K": [-404, -212, -67, null], "600 K": [-492, -297, -123, null], "900 K": [-546, -349, -166, null]}, "c": {"300 K": [-402, -212, -69, null], "600 K": [-493, -298, -124, null], "900 K": [-546, -350, -166, null]}}, "conductivity_over_relaxation_time_1e18_per_ohm_m_s": {"300 K": [0.056, 0.56, 5.4, null], "600 K": [0.055, 0.55, 5.4, null], "900 K": [0.054, 0.54, 5.3, null]}, "conductivity_over_relaxation_time_by_axis_1e18_per_ohm_m_s": {"a": {"300 K": [0.057, 0.57, 5.5, null], "600 K": [0.056, 0.55, 5.4, null], "900 K": [0.054, 0.54, 5.3, null]}, "c": {"300 K": [0.056, 0.55, 5.4, null], "600 K": [0.055, 0.54, 5.3, null], "900 K": [0.054, 0.54, 5.3, null]}}, "fermi_level_above_the_conduction_band_bottom_eV": {"300 K": [-0.06, 0.01, 0.15, null], "600 K": [-0.17, -0.04, 0.14, null], "900 K": [-0.3, -0.12, 0.11, null]}, "conductivity_mass_in_electron_masses": {"300 K": [0.5, 0.5, 0.52, null], "600 K": [0.51, 0.51, 0.52, null], "900 K": [0.52, 0.52, 0.53, null]}, "seebeck_mass_in_electron_masses": {"300 K": [0.5, 0.5, 0.5, null], "600 K": [0.5, 0.5, 0.5, null], "900 K": [0.5, 0.5, 0.51, null]}, "highest_power_factor_over_relaxation_time_1e10_W_per_m_K2_s": {"300 K": 2.9, "600 K": 8.2, "900 K": 15}, "doping_at_that_power_factor_per_cm3": {"300 K": 3e+19, "600 K": 9e+19, "900 K": 2e+20}, "seebeck_coefficient_at_that_power_factor_microvolt_per_K": {"300 K": -136, "600 K": -131, "900 K": -130}, "gap_of_these_bands_eV": 6.81}, "structure": {"cell": {"a": 7.882, "c": 5.816}, "sites": [["Rb", "2a", 0, 0, 0], ["Rb", "4h", 0.1926, 0.6926, 0.5], ["Si", "2d", 0, 0.5, 0], ["F", "2b", 0, 0, 0.5], ["F", "4g", 0.1519, 0.6519, 0], ["F", "8k", 0.3929, 0.8929, 0.2076]], "relaxed_in": "r²SCAN", "starting_structure": "a measured one from the Crystallography Open Database"}, "ground_state": {"method": "r²SCAN", "program": "dft", "energy_above_hull_meV_per_atom": 0, "magnetic_order": "none"}, "notes_on_the_results": {"notes": ["The bands have a gap of 6.81 eV, against a gap of 6.82 eV without spin–orbit coupling.", "Within 0.3 eV of their bottom, the conduction bands have minima at Γ (one valley).", "A null Seebeck coefficient at one doping is where the Fermi level would lie over 0.5 eV beyond the gap, which wasn't calculated."]}, "run_times": {"this_property": ["r²SCAN+SOC single point with band energies, 2 runs (22 atoms, 24 k-points): 27 s (bands at 24 k-points) and 65 s (bands at 71 k-points) on 16 vCPUs (Intel Xeon).", "BoltzTraP2, band interpolation and Boltzmann transport (22 atoms, 7 bands, 67 irreducible k-points): 2 s on 4 vCPUs (AMD EPYC).", "BoltzTraP2, band interpolation and search for valleys (22 atoms, 7 bands, 67 irreducible k-points): 1 s on 4 vCPUs (AMD EPYC).", "Together these used 25 vCPU-minutes."]}}